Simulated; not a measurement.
{"formula": "MgF2", "space_group": "P4_2/mnm", "property": "the band gap in LAK, TASK, mTASK or HLE17, semilocal stand-ins for a hybrid", "method": {"name": "a meta-GGA made for gaps, starting from the crystal as relaxed in r²SCAN", "program": "VASP 6.6.1", "settings": {"functional": "mTASK"}, "run_in": "mTASK", "in_general": "Each meta-GGA is self-consistent on the ground state's structure and magnetic order, without spin–orbit coupling. In our tests against measured gaps, mean errors for s–p semiconductors and wide-gap insulators were: TASK +0.1 and −0.5 eV, mTASK +0.4 and +0.5, LAK −0.2 and −2.4, HLE17 −0.3 and −1.7, and r²SCAN −0.6 and −2.5. All were low for oxides with empty d shells, and TASK averaged −0.7 in oxides and fluorides. VASP gives the levels, and our own scripts find the band edges. Any check in GPAW calls Libxc through a wrapper of our own for LAK and HLE17, and makes some of its PAW files afresh."}, "structure": {"cell": {"a": 4.622, "c": 3.047}, "sites": [["Mg", "2a", 0, 0, 0], ["F", "4f", 0.3029, 0.3029, 0]], "relaxed_in": "r²SCAN", "starting_structure": "a measured one from the Crystallography Open Database"}, "values": {"band_gap_in_mTASK_in_eV": 12.08, "excess_of_the_least_direct_gap_over_the_band_gap_in_mTASK_in_eV": 0}, "notes_on_the_results": {"notes": ["Band gap in mTASK, by VASP, on the structure that r²SCAN gave: 12.08 eV, direct, at Γ.", "Band gap in r²SCAN itself, by our DFT code in the ground state: 8.07 eV, direct, at Γ."]}, "run_times": {"this_calculation": ["VASP, mTASK ground state and band-edge search (6 atoms, 128 k-points): 49 s on 16 vCPUs (AMD EPYC)."]}}